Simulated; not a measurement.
{"formula": "Ti5VCo6", "space_group": "Immm", "property": "electric field gradients and quadrupole couplings", "method": {"name": "r²SCAN", "program": "dft", "known_error": "In our tests on 74 crystals, none a known magnet or with a U, 83 quadrupole couplings lay typically 10% from the measured ones, but small ones can be far off, and in four salts with nearly degenerate d orbitals Fe's Mössbauer splittings were mostly 1.6 to 3 times too large."}, "notes": ["The gradients are for atoms at rest. Vzz is the tensor's principal value of largest size. A coupling is the size of eQVzz/h, for the isotope's tabulated quadrupole moment Q (Stone, IAEA, INDC(NDS)-0833, 2021). A site's number counts its element's sites in the structure's order.", "The gradients are those of the magnetic state, whose order, uneven filling of the orbitals or slight distortion can give a site a gradient or an asymmetry that the structure's symmetry forbids. Where it makes a site's atoms differ, the largest is given. An NQR line leaves out the hyperfine field of that order, which would split it.", "The remaining notes are on the crystal's structure and ground state.", "r²SCAN can give a metal moments that are too large, or that the real one lacks, and can choose the wrong order."], "caution": "Some of these results are doubtful; see the notes after them.", "values": {"sites": {"Ti1": {"Vzz_1e21_V_per_m2": 0.93, "asymmetry": 0.46, "isotope": "49Ti", "quadrupole_coupling_size_MHz": 5.58, "highest_NQR_line_MHz": 1.17}, "Ti2": {"Vzz_1e21_V_per_m2": -0.37, "asymmetry": 0.77, "isotope": "49Ti", "quadrupole_coupling_size_MHz": 2.19, "highest_NQR_line_MHz": 0.439}, "Ti3": {"Vzz_1e21_V_per_m2": null}, "V": {"Vzz_1e21_V_per_m2": -0.15, "asymmetry": 0.12, "Vzz_axis": "along b", "isotope": "51V", "quadrupole_coupling_size_MHz": 0.191, "highest_NQR_line_MHz": 0.041}, "Co1": {"Vzz_1e21_V_per_m2": 1.68, "asymmetry": 0.38, "isotope": "59Co", "quadrupole_coupling_size_MHz": 17.1, "highest_NQR_line_MHz": 3.61}, "Co2": {"Vzz_1e21_V_per_m2": -1.53, "asymmetry": 0.44, "isotope": "59Co", "quadrupole_coupling_size_MHz": 15.6, "highest_NQR_line_MHz": 3.27}}}, "structure": {"cell": {"a": 4.2, "b": 5.96, "c": 12.58}, "sites": [["Ti", "2a", 0, 0, 0], ["Ti", "4i", 0, 0, 0.3399], ["Ti", "4j", 0.5, 0, 0.1683], ["V", "2d", 0.5, 0, 0.5], ["Co", "4h", 0, 0.2572, 0.5], ["Co", "8l", 0, 0.2471, 0.168]], "relaxed_in": "r²SCAN", "starting_structure": "a calculated one from the Alexandria database"}, "ground_state": {"method": "r²SCAN", "program": "dft", "energy_above_hull_meV_per_atom": 0, "magnetic_order": "ferromagnetic"}, "notes_on_the_results": {"notes": ["In 10²¹ V/m², Vzz comes out as +0.16 (asymmetry 0.45) at Ti3. That isn't given as a value, since it changes much with the k-points.", "At V, a coarser mesh of k-points changes the gradient by 23%.", "By Löwdin's projections, V's d orbitals hold 3.96 electrons, and dxy + dx²−y² − (dxz + dyz)/2 − dz² is −0.02, with z along the axis of Vzz. These counts move charge from anions to cations, so they compare only between sites with like neighbours, and to about 0.03 electron. A positive imbalance makes Vzz more positive, but uneven p orbitals, which aren't counted, often outweigh it.", "At Ti1, Ti2, Co1 and Co2, a coarser mesh of k-points may change the gradient by up to a quarter, or by 0.04 × 10²¹ V/m² where it is small."]}, "run_times": {"this_property": ["r²SCAN single point with electric field gradients, 2 runs (12 atoms, spin-polarised): 46 s (540 k-points) and 74 s (1,125 k-points) on 16 vCPUs (AMD EPYC).", "r²SCAN single point (12 atoms, 540 k-points, spin-polarised): 43 s on 16 vCPUs (AMD EPYC).", "Together these used 43 vCPU-minutes."]}}